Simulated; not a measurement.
{"formula": "InAsS", "space_group": "P2_1/m", "property": "surface energy and work function", "of": {"face": "(1 0 -1)", "termination": "S, with As at 0.63 Å beneath it as cut"}, "method": {"name": "r²SCAN+rVV10 on a slab", "program": "dft", "known_error": "In our r²SCAN tests, work functions were 0.2 eV too low on average and up to 0.7 (37 faces of 16 crystals), and five elements' mean surface energies within 21% of measurement; compounds' are untested."}, "notes": ["The surface stress is rough: in our test on one face of a metal, it went from 0.8 to 1.9 N/m with the mesh and the thickness.", "The cut breaks 11.4 In–S (2.81 Å) bonds per nm², for the two new faces together.", "The slab is bare and stoichiometric. A learned potential (PET-OMat) chose its cut and starting positions, from which r²SCAN+rVV10 relaxed it, with its middle held. A reconstruction may have been missed, and no other thickness was tried."], "caution": "Some of these results are doubtful; see the notes after them.", "values": {"surface_energy_J_per_m2": 0.46, "work_function_eV": null, "tensile_surface_stress_averaged_over_directions_N_per_m": 1.3, "outer_atoms_move_out_from_slab_middle_A": {"S": 0.04}}, "structure": {"cell": {"a": 3.993, "b": 3.859, "c": 8.482, "beta": 94.36}, "sites": [["In", "2e", 0.2771, 0.25, 0.1715], ["As", "2e", 0.2983, 0.25, 0.485], ["S", "2e", 0.2272, 0.25, 0.8705]], "relaxed_in": "r²SCAN+rVV10", "starting_structure": "a calculated one from the Alexandria database", "slab": {"atoms": 24, "thickness_A": 14.9, "surface_cell": {"a": 3.86, "b": 9.1, "gamma": 90.0}}}, "ground_state": {"method": "r²SCAN+rVV10", "program": "dft", "energy_above_hull_meV_per_atom": 47, "magnetic_order": "none"}, "notes_on_the_results": {"notes": ["The crystal has next to no gap, but the slab has one of 0.27 eV, and its Fermi level is taken at the middle of that. So its levels are unreliable, and aren't given as values.", "The remaining notes are on the crystal's structure and ground state.", "The crystal's strongest bonds, judged by their lengths, formed layers before its relaxation, and now form a three-dimensional network.", "Started from a learned potential's guess instead, DFT relaxes the crystal into another form, with space group P2_1/m and 23.85 Å³ per atom, which is 15 meV per atom lower, and which the energy above the hull doesn't count."]}, "run_times": {"this_property": ["The learned potential PET-OMat, first guess at the structure, which DFT may not use (6 atoms): 8 s on 4 vCPUs (Intel Xeon).", "The learned potential PET-OMat, screening and relaxations of candidate slabs, 3 runs (at most 112 atoms): from 30 s (1 face) to 3.3 min (14 faces) on 16 vCPUs (AMD EPYC), summing to 4.4 min.", "r²SCAN+rVV10 relaxation in a fixed cell (24 atoms, 50 k-points, cell with vacuum, 11 steps): 97 s on 16 vCPUs (AMD EPYC).", "r²SCAN+rVV10 single point, 2 runs: 30 s (6 atoms, 1,666 k-points) and 73 s (24 atoms, 98 k-points, cell with vacuum) on 4 vCPUs (Intel Xeon 6975P-C).", "r²SCAN+rVV10 single point with band energies (24 atoms, 98 k-points, bands at 26 k-points, cell with vacuum): 27 s on 16 vCPUs (AMD EPYC).", "r²SCAN+rVV10 relaxation in a fixed cell, 2 runs (24 atoms, cell with vacuum, 7 steps): 52 s (50 k-points) and 58 s (40 k-points) on 16 vCPUs (Intel Xeon).", "r²SCAN+rVV10 single point, 4 runs: from 10 s (12 atoms, 784 k-points) to 48 s (24 atoms, 98 k-points, cell with vacuum) on 16 vCPUs, summing to 1.9 min.", "r²SCAN+rVV10 single point with band energies (24 atoms, 84 k-points, bands at 21 k-points, cell with vacuum): 20 s on 16 vCPUs (AMD EPYC).", "Together these used 2.9 vCPU-hours.", "These runs were for 3 cuts of its faces together."]}}